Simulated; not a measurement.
{"stack_from_the_bottom_up": "Cu(111) | PtAl(001)", "subject": "The electrical resistance and the adhesion of a clean, sharp join of two conductors, as at the floor of a via in a chip's wiring.", "series": ["Sharp joins with Cu(111) (what changes is the other conductor, and with it the match of the lattices)", "Sharp joins with PtAl(001) (what changes is the other conductor, and with it the match of the lattices)"], "method": {"structure": "Plane-wave PAW r²SCAN in our DFT code, at 0 K, with a smooth cutoff centred on 570 eV and no spin–orbit coupling. The slab has 149 atoms and 95 Å², with vacuum beyond it and a dipole correction. Its crystals share one plane lattice, at which each bulk was relaxed along the normal. Each lead's outer planes keep that bulk's spacing, and the upper ones move as one block. The rest was relaxed with 10 k-points in the plane and 0.2 eV of Gaussian smearing, without spin.", "search": "The learned potentials PET-MAD-XS and PET-MAD proposed forms, in 360 relaxations and short anneals. Those varied each crystal's translation and twin, and the number of each lead's atoms at its face (by whole formula units), which come from or go to its bulk. 2 of 2 independent searches ended within 0.01 J/m² of PET-MAD's lowest. r²SCAN relaxed 6 forms, and the lowest that kept both leads' crystals whole is given. The faces, their terminations and orientation, and the repeat were chosen, and not searched. The interfaces were kept sharp, so mixing and reaction weren't tried.", "resistance": "Landauer transmission at zero bias between two semi-infinite perfect crystals, from plane-wave PAW DFT in our DFT code, in r²SCAN, PBEsol, LAK (the meta-GGA of Lebeda, Aschebrock and Kümmel) and PBEsol+SOC (with spin–orbit coupling), all on one structure. The junction's potential comes from a slab of 330 atoms, with about 15 Å or more of each crystal, k-points that span 57 Å or more, Fermi–Dirac occupations at 300 K and no search for lower electronic states. Each crystal's potential comes from a bulk run of its own. The plane waves fade out smoothly around 570 eV in r²SCAN, 360 eV in PBEsol, 570 eV in LAK and 360 eV in PBEsol+SOC. The conductance per area, G, is averaged over the electrons' energies at 300 K, with the atoms at rest, and is summed over 58 inequivalent k-points in r²SCAN, on a fixed mesh of 14×8. With G₁ and G₂ the perfect crystals' ballistic conductances, the specific resistance is 1/G − (1/G₁ + 1/G₂)/2, a formula that takes the arriving electrons' directions to be randomised. 1 fΩ m² is 10⁻¹⁵ Ω m².", "adhesion": "The work of adhesion parts two materials. A bare lead is left with a perfect, pure face, for which any atoms come from or go to its bulk. Each half keeps the stack's plane lattice, and was shaken and relaxed by r²SCAN, with no search for reconstructions. The energies are single points with 20 k-points and 0.15 eV of smearing, extrapolated to none, each with a search for lower electronic states, which tries other magnetic orders in r²SCAN only. PBEsol and RPBE use r²SCAN's structures, scaled evenly to their own mean volume of the two leads."}, "checks_and_errors": {"resistance": "This method missed its lab check. On sharp joins of 27 pairs of elemental metals, the main method differed from the resistances measured in cold, mostly sputtered multilayers by a factor of 1.8 on average, with 16 too high, and several off by over threefold. A magnet counted by a quarter of the sum of its two spins' resistances. Without the 4 pairs that mix most in those samples the mean factor was 1.6. Where two pairs' measurements differ by over 75%, it ordered them rightly 83% of the time. Through a layer of h-BN it was many orders of magnitude under the one measurement, whose transferred sheet may not have been in clean contact. We found no usable measurement for a conducting liner, a residue or a compound's join. As a second code, SIESTA with TBtrans repeated 88 of our smaller junctions in PBEsol, on the same structures and by the same formula. Of those, 53 had a liner or residue, and 81 were drawn at random. It gave no result on 2 more. It hadn't finished 2 more. Our DFT code's whole resistance differed from SIESTA's by a median 1.9%, and by at most 17%.", "adhesion": "Works of adhesion missed our lab check, on 12 similar pairs, nearly all with Cu. Clean cells at 0 K differed from the measurements, most of which were made hot, by 99% of their size on average (10 too high).", "our_tests_of_these_stacks": "In 12 stacks, longer leads with refined k-points moved the resistance by under 4%, but by 9% through graphene. In eight, denser k-points moved the work by under 1%. Relaxing 4 Å more of each lead moved the work by up to 3%, and the resistance by up to 4% in six joins and by 5, 9 and 21% through three crystalline films. In 12 joins drawn at random, a search of twice the effort from another seed found a form over 0.01 J/m² lower once, by 0.02 J/m². Another orientation can change both values far more. ", "limits": "A real join is often rough, mixed or contaminated. A small repeat has no widely spaced misfit dislocations, and fixes the crystals' orientation and strain."}, "layers_in_r²SCAN": {"lower Cu": {"crystal": "fcc", "surface_cells": 17, "principal_strains_in_the_plane_percent": [1.9, -1.2], "strain_along_the_normal_percent": -0.2}, "upper PtAl": {"crystal": "B20", "surface_cells": 4, "principal_strains_in_the_plane_percent": [1.2, -1.8], "strain_along_the_normal_percent": 0.3, "least_angle_between_its_closest_rows_and_those_of_the_crystal_below_deg": 6}, "atoms_added_to_the_lower_and_the_upper_lead's_perfect_face": [0, 0]}, "resistance": {"by_method": {"r²SCAN": {"specific_resistance_fOhm_m2": 6.68, "conductance_per_fOhm_m2": 0.1048, "perfect_crystal's_ballistic_conductance_per_fOhm_m2": {"lower Cu": 1.12, "upper PtAl": 0.208}, "percent_of_channels_reflected": {"lower Cu": 90.6, "upper PtAl": 49.5}, "percent_that_must_reflect_for_want_of_a_channel_at_the_same_wavevector_of_this_cell": {"lower Cu": 81.0, "upper PtAl": 0.0}, "change_in_the_resistance_on_every_other_k_point_percent": 5.7}, "PBEsol": {"specific_resistance_fOhm_m2": 6.32, "conductance_per_fOhm_m2": 0.1097, "perfect_crystal's_ballistic_conductance_per_fOhm_m2": {"lower Cu": 1.11, "upper PtAl": 0.213}, "percent_of_channels_reflected": {"lower Cu": 90.1, "upper PtAl": 48.6}, "percent_that_must_reflect_for_want_of_a_channel_at_the_same_wavevector_of_this_cell": {"lower Cu": 81.0, "upper PtAl": 0.0}, "program's_estimate_of_the_k_sum's_error_in_the_conductance_percent": 0.8}, "LAK": {"specific_resistance_fOhm_m2": 7.16, "conductance_per_fOhm_m2": 0.09852, "perfect_crystal's_ballistic_conductance_per_fOhm_m2": {"lower Cu": 1.11, "upper PtAl": 0.197}, "percent_of_channels_reflected": {"lower Cu": 91.2, "upper PtAl": 49.9}, "percent_that_must_reflect_for_want_of_a_channel_at_the_same_wavevector_of_this_cell": {"lower Cu": 82.0, "upper PtAl": 0.0}, "program's_estimate_of_the_k_sum's_error_in_the_conductance_percent": 0.9}, "PBEsol+SOC": {"specific_resistance_fOhm_m2": 7.03, "conductance_per_fOhm_m2": 0.09878, "perfect_crystal's_ballistic_conductance_per_fOhm_m2": {"lower Cu": 1.11, "upper PtAl": 0.189}, "percent_of_channels_reflected": {"lower Cu": 91.1, "upper PtAl": 47.8}, "percent_that_must_reflect_for_want_of_a_channel_at_the_same_wavevector_of_this_cell": {"lower Cu": 83.0, "upper PtAl": 0.0}, "change_in_the_resistance_on_every_other_k_point_percent": 4.8}}, "range_across_methods_as_percent_of_their_mean": 12.3, "what_it_adds_to_a_via_of_10_by_10_nm_in_r²SCAN_ohm": 66.8, "specific_resistance_if_the_join_scattered_every_electron_at_random_from_r²SCAN's_leads_fOhm_m2": 2.86}, "adhesion": {"lower Cu | upper PtAl": {"work_of_adhesion_J_m2": {"r²SCAN": 2.32, "PBEsol": 2.5, "RPBE": 1.7}, "work_functions_of_the_parted_faces_in_r²SCAN_eV": {"lower half": 4.83, "upper half": 4.52}}}, "bonds_and_charges_in_r²SCAN": {"lower Cu | upper PtAl": {"spacing_of_the_two_first_layers_A": 2.05, "their_ranges_of_heights_A": [0.45, 0.08], "pairs_of_the_two_materials": {"Cu-Al": {"shortest_A": 2.38, "within_3.04_A": {"per_nm2": 15.8, "mean_A": 2.62}}, "Cu-Pt": {"shortest_A": 2.47, "within_3.22_A": {"per_nm2": 23.2, "mean_A": 2.8}}}, "atoms_at_the_interface": {"lower Cu": {"Cu": {"atoms": 17, "mean_bader_charge_e": -0.06}}, "upper PtAl": {"Pt": {"atoms": 4, "mean_bader_charge_e": -2.14}, "Al": {"atoms": 4, "mean_bader_charge_e": 2.1}}}}, "the leads' deeper relaxed planes": {"lower Cu": {"Cu": {"atoms": 34, "mean_bader_charge_e": 0.0}}, "upper PtAl": {"Pt": {"atoms": 12, "mean_bader_charge_e": -2.16}, "Al": {"atoms": 12, "mean_bader_charge_e": 2.22}}}, "net_bader_charge_e_per_nm2": {"lower Cu": -0.9, "upper PtAl": 0.9}}, "notes": ["In LAK and PBEsol+SOC: a crystal has few channels. ", "The first transmission failed in PBEsol+SOC, and was run again with other settings. In r²SCAN, PBEsol and LAK the slab has about 15 Å of each crystal, k-points that span 57 Å and Fermi–Dirac occupations at 300 K. In PBEsol+SOC the slab has about 15 Å of each crystal, k-points that span 38 Å and Fermi–Dirac occupations at 300 K."], "structure": {"about": "The relaxed slab. Its first 34 atoms and its next 24 are perfect crystal, which the lower and the upper lead continue.", "cell_A": [[6.7953, 0.0, 0.0], [-0.2389, 13.9358, 0.0], [0.0, 0.0, 32.0]], "atoms_A": [["Cu", 2.841, 4.383, 8.56], ["Cu", 2.399, 6.843, 8.56], ["Cu", 1.957, 9.302, 8.56], ["Cu", 1.515, 11.761, 8.56], ["Cu", 1.312, 0.285, 8.56], ["Cu", 0.87, 2.744, 8.56], ["Cu", 0.428, 5.203, 8.56], ["Cu", -0.014, 7.662, 8.56], ["Cu", 6.34, 10.122, 8.56], ["Cu", 5.898, 12.581, 8.56], ["Cu", 5.695, 1.104, 8.56], ["Cu", 5.253, 3.564, 8.56], ["Cu", 4.811, 6.023, 8.56], ["Cu", 4.369, 8.482, 8.56], ["Cu", 3.928, 10.942, 8.56], ["Cu", 3.486, 13.401, 8.56], ["Cu", 3.283, 1.924, 8.56], ["Cu", 1.852, 5.479, 6.5], ["Cu", 1.41, 7.939, 6.5], ["Cu", 0.968, 10.398, 6.5], ["Cu", 0.526, 12.857, 6.5], ["Cu", 0.324, 1.381, 6.5], ["Cu", 6.677, 3.84, 6.5], ["Cu", 6.235, 6.299, 6.5], ["Cu", 5.793, 8.758, 6.5], ["Cu", 5.351, 11.218, 6.5], ["Cu", 4.909, 13.677, 6.5], ["Cu", 4.706, 2.2, 6.5], ["Cu", 4.265, 4.66, 6.5], ["Cu", 3.823, 7.119, 6.5], ["Cu", 3.381, 9.578, 6.5], ["Cu", 2.939, 12.037, 6.5], ["Cu", 2.736, 0.561, 6.5], ["Cu", 2.294, 3.02, 6.5], ["Al", 2.723, 8.086, 22.478], ["Al", 6.061, 11.57, 22.478], ["Al", 2.843, 1.118, 22.478], ["Al", 6.181, 4.602, 22.478], ["Pt", 1.632, 10.474, 22.474], ["Pt", 5.209, 0.023, 22.474], ["Pt", 1.751, 3.507, 22.474], ["Pt", 5.089, 6.991, 22.474], ["Pt", 6.104, 9.396, 23.984], ["Pt", 2.646, 12.88, 23.984], ["Pt", 6.223, 2.428, 23.984], ["Pt", 2.766, 5.912, 23.984], ["Al", 0.411, 7.0, 23.99], ["Al", 3.749, 10.484, 23.99], ["Al", 0.53, 0.032, 23.99], ["Al", 3.868, 3.516, 23.99], ["Al", 0.975, 11.134, 24.924], ["Al", 4.552, 0.682, 24.924], ["Al", 1.095, 4.166, 24.924], ["Al", 4.432, 7.65, 24.924], ["Pt", 2.066, 8.745, 24.92], ["Pt", 5.404, 12.229, 24.92], ["Pt", 2.186, 1.777, 24.92], ["Pt", 5.524, 5.261, 24.92], ["Cu", 5.668, 1.128, 14.772], ["Cu", 5.438, 3.604, 14.593], ["Cu", 5.025, 5.996, 14.89], ["Cu", 4.551, 8.412, 14.688], ["Cu", 3.997, 10.97, 14.623], ["Cu", 3.488, 13.465, 14.744], ["Cu", 3.3, 1.909, 14.703], ["Cu", 2.976, 4.309, 14.678], ["Cu", 2.646, 6.799, 14.736], ["Cu", 2.1, 9.263, 15.039], ["Cu", 1.595, 11.736, 14.781], ["Cu", 1.298, 0.37, 14.622], ["Cu", 0.977, 2.793, 14.719], ["Cu", 0.588, 5.165, 14.617], ["Cu", 0.173, 7.62, 14.644], ["Cu", 6.437, 10.157, 14.799], ["Cu", 5.908, 12.615, 14.984], ["Cu", 4.775, 2.189, 12.655], ["Cu", 4.387, 4.681, 12.652], ["Cu", 3.977, 7.104, 12.676], ["Cu", 3.487, 9.553, 12.7], ["Cu", 3.021, 12.04, 12.664], ["Cu", 2.805, 0.563, 12.642], ["Cu", 2.378, 3.013, 12.631], ["Cu", 1.998, 5.482, 12.641], ["Cu", 1.582, 7.947, 12.695], ["Cu", 1.099, 10.367, 12.757], ["Cu", 0.592, 12.827, 12.718], ["Cu", 0.373, 1.397, 12.647], ["Cu", 0.004, 3.848, 12.593], ["Cu", 6.346, 6.296, 12.654], ["Cu", 5.942, 8.767, 12.67], ["Cu", 5.479, 11.231, 12.698], ["Cu", 4.994, 13.657, 12.731], ["Cu", 3.826, 3.289, 10.606], ["Cu", 3.4, 5.758, 10.595], ["Cu", 2.96, 8.208, 10.616], ["Cu", 2.502, 10.659, 10.631], ["Cu", 2.045, 13.119, 10.619], ["Cu", 1.842, 1.646, 10.594], ["Cu", 1.425, 4.114, 10.583], ["Cu", 0.985, 6.577, 10.62], ["Cu", 0.552, 9.03, 10.62], ["Cu", 0.1, 11.472, 10.635], ["Cu", 6.669, -0.006, 10.632], ["Cu", 6.227, 2.467, 10.592], ["Cu", 5.799, 4.939, 10.589], ["Cu", 5.369, 7.398, 10.606], ["Cu", 4.921, 9.852, 10.634], ["Cu", 4.473, 12.303, 10.621], ["Cu", 4.266, 0.815, 10.616], ["Pt", 1.096, 6.368, 16.774], ["Pt", 4.485, 9.795, 16.802], ["Pt", 1.037, 13.211, 16.841], ["Pt", 4.543, 2.806, 16.776], ["Al", 0.04, 8.72, 16.801], ["Al", 3.392, 12.119, 16.768], ["Al", 0.184, 1.677, 16.764], ["Al", 3.486, 5.266, 16.802], ["Al", 2.772, 8.087, 17.527], ["Al", 6.1, 11.554, 17.56], ["Al", 2.865, 1.102, 17.525], ["Al", 6.202, 4.601, 17.46], ["Pt", 1.668, 10.457, 17.608], ["Pt", 5.217, 0.001, 17.513], ["Pt", 1.75, 3.504, 17.508], ["Pt", 5.123, 6.989, 17.595], ["Pt", 6.121, 9.401, 19.187], ["Pt", 2.688, 12.884, 19.167], ["Pt", 6.251, 2.439, 19.121], ["Pt", 2.774, 5.922, 19.161], ["Al", 0.398, 6.998, 19.155], ["Al", 3.745, 10.481, 19.162], ["Al", 0.512, 0.036, 19.138], ["Al", 3.845, 3.519, 19.118], ["Al", 1.003, 11.139, 20.046], ["Al", 4.587, 0.691, 20.012], ["Al", 1.12, 4.162, 20.01], ["Al", 4.455, 7.643, 20.045], ["Pt", 2.088, 8.723, 20.038], ["Pt", 5.427, 12.225, 20.036], ["Pt", 2.206, 1.764, 20.023], ["Pt", 5.542, 5.228, 20.021], ["Pt", 1.036, 6.333, 21.571], ["Pt", 4.374, 9.824, 21.578], ["Pt", 0.915, 13.314, 21.566], ["Pt", 4.493, 2.855, 21.557], ["Al", -0.037, 8.735, 21.592], ["Al", 3.299, 12.226, 21.588], ["Al", 0.076, 1.778, 21.572], ["Al", 3.42, 5.252, 21.58]]}, "run_times": ["r²SCAN relaxation of a bulk crystal, in our DFT code (1 atoms): 6 s on 8 vCPUs (AMD EPYC).", "r²SCAN relaxation of a bulk crystal, in our DFT code (8 atoms): 18 s on 16 vCPUs (Intel Xeon).", "r²SCAN relaxation of the bulk crystals on their common plane lattice, in our DFT code (8 atoms): 76 s on 16 vCPUs (AMD EPYC).", "search for the stack's forms with the learned potentials PET-MAD-XS and PET-MAD, 2 runs (149 atoms): 532 to 648 s each on 16 vCPUs (AMD EPYC).", "r²SCAN relaxation of the stack, in our DFT code, 6 runs (146 to 149 atoms): 271 to 1,368 s each on 32 vCPUs (AMD EPYC, Intel Xeon).", "r²SCAN single point of a strained bulk crystal, in our DFT code, 2 runs (1 to 8 atoms): 66 to 102 s each on 16 vCPUs (AMD EPYC).", "r²SCAN single point, in our DFT code (149 atoms): 2,928 s on 32 vCPUs (Intel Xeon).", "r²SCAN relaxation of one of the parted halves, in our DFT code, 2 runs (64 to 85 atoms): 162 to 278 s each on 16 vCPUs (Intel Xeon, Intel Xeon 6975P-C).", "r²SCAN single point, in our DFT code, in which at least one calculation stopped for want of memory: 926 s on 16 vCPUs (Intel Xeon 6975P-C).", "r²SCAN single point, in our DFT code (85 atoms): 41 s on one H100.", "PBEsol relaxation of a bulk crystal, in our DFT code (1 atoms): 5 s on 8 vCPUs (AMD EPYC).", "PBEsol relaxation of a bulk crystal, in our DFT code (8 atoms): 11 s on 16 vCPUs (AMD EPYC).", "PBEsol single point, in our DFT code, in which at least one calculation stopped for want of memory: 407 s on 16 vCPUs (Intel Xeon 6975P-C).", "PBEsol single point, in our DFT code, 2 runs (85 to 149 atoms): 25 to 38 s each on one H100.", "RPBE relaxation of a bulk crystal, in our DFT code (1 atoms): 5 s on 8 vCPUs (AMD EPYC).", "RPBE relaxation of a bulk crystal, in our DFT code (8 atoms): 18 s on 16 vCPUs (Intel Xeon 6975P-C).", "RPBE single point, in our DFT code, in which at least one calculation stopped for want of memory: 342 s on 16 vCPUs (AMD EPYC 9755).", "RPBE single point, in our DFT code, 2 runs (85 to 149 atoms): 27 to 41 s each on one H100.", "r²SCAN single point, in our DFT code (64 atoms): 1,152 s on 16 vCPUs (Intel Xeon Platinum 8488C).", "PBEsol single point, in our DFT code (64 atoms): 441 s on 16 vCPUs (Intel Xeon 6975P-C).", "RPBE single point, in our DFT code (64 atoms): 624 s on 16 vCPUs (Intel Xeon).", "r²SCAN transmission in our DFT code (330 atoms): 430 s on one H100.", "PBEsol transmission in our DFT code, 2 runs (330 atoms): 182 to 962 s each on one H100.", "LAK transmission in our DFT code, 2 runs (330 atoms): 352 to 2,389 s each on one H100.", "transmission in our DFT code, with no result as it ran out of memory: 427 s on one H100.", "PBEsol+SOC transmission in our DFT code, in which at least one calculation stopped for want of memory, 2 runs: 7 to 1,292 s each on 32 vCPUs (Intel Xeon).", "PBEsol+SOC transmission in our DFT code (330 atoms): 1,300 s on one H100."]}